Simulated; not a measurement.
{"layers_of": "Al", "formula": "Al", "series": "Only the coverage changes.", "face": "Ir(211)", "about": "Part of a network of reactions for the thermal atomic layer deposition of Ir on itself. The slab was cut from the crystal at rev-vdW-DF2's lattice (a = 3.859 Å), and is 8.5 Å thick, with its lowest 50% of atoms held. It has (111) terraces three atoms wide, between (100) steps. In rev-vdW-DF2's tests of this slab with Cl, CO and an adatom, a finer k-mesh than the energies' moved an energy of adsorption by up to 0.008 eV (0.4%), a wider cell (where the site was the same) by 0.009 eV (0.5%), and more held layers by 0.02 eV (1.2%), where the percentages are of those energies' mean size.", "method": "Plane-wave PAW DFT in our DFT code. rev-vdW-DF2 made the structures and vibrations, from starts that learned potentials proposed, and r²SCAN+rVV10, optB88-vdW and RPBE are single points on those structures. optB88-vdW is close kin to rev-vdW-DF2, so their agreement shows little. RPBE has no dispersion, so it binds large fragments too weakly, to the slab and to each other. A star marks what is adsorbed. Energies are electronic, with no zero-point energy unless they say so. PET-MAD ran with D3 dispersion. The slab is Ir72, with its lowest 36 atoms held, in a cell of 1.09 nm² by 25 Å, with a dipole correction. Its k-mesh is 2×2 shifted for structures and 3×3 shifted for energies, which are extrapolated from a Gaussian smearing of 0.2 eV. Each energy had a search for lower electronic states. rev-vdW-DF2's also tested for a magnet, and the other methods have spin only where it found one. Each layer is the lowest that was found with every copy whole and touching the slab, and with no atom of the slab over about 1.8 Å from its site. It has to repeat with the cell, so an order that doesn't fit is missed. Copies may not come within bonding distance, of about 1.25 single bonds, except by metal, Si or B atoms, or as bare P. Nothing here tests a layer against breaking up, or against a compound of the film.", "known_errors": ["Against 9 binding energies of H, O and small molecules on Ru, Rh and Ir, derived from measurements, the mean absolute error was 0.33 eV (29% of the mean size) in rev-vdW-DF2, 0.49 (43%) in r²SCAN+rVV10, 0.33 (29%) in optB88-vdW and 0.29 (25%) in RPBE. In rev-vdW-DF2, all of them were too strong. RPBE's error is mostly that of NH₃ and two alkanes, which it binds too weakly or not at all. In rev-vdW-DF2, 7 differences between them of over 0.2 eV (0.61 on average) were 25% off, and 100% had the right sign. So rev-vdW-DF2 missed our pass mark (0.2 eV and 25%, with differences under 50% off and 85% right in sign). Trends between faces are barely tested. No measured case had a halogen, a precursor or a large ligand, or was on Mo or a compound.", "Against the 7 densest layers seen in vacuum on Ru and Rh, the mean absolute error was 0.10 of a layer (17% of the mean size) in rev-vdW-DF2, 0.14 (23%) in r²SCAN+rVV10, 0.10 (17%) in optB88-vdW and 0.08 (14%) in RPBE. Ours end where one more molecule binds by under 30 kT, partly at assumed temperatures, and Cl's and Br's were 56% and 31% too dense in rev-vdW-DF2, though slow sticking may limit the measured ones. Against 2 measured falls of binding with coverage on Ru, the mean absolute error was 0.18 eV (41% of the mean size) in rev-vdW-DF2, 0.15 (34%) in r²SCAN+rVV10, 0.18 (40%) in optB88-vdW and 0.07 (16%) in RPBE. So rev-vdW-DF2 met our pass mark (20% in the layers, and 0.2 eV and 50% in the falls). No measured case was of a large ligand, or on Mo or a compound.", "For 42 random fragments and faces, a search twice as long from another seed differed by 0.010 eV a copy on average over 216 counts (4% of their mean change with coverage), and 0.24 at worst, where no atom of the slab had moved by over 0.8 Å. Where one had, it was 0.037 eV a copy on average over 69 counts (11% of their mean change with coverage), and 0.23 at worst.", "In 54 random cases with no spin in the narrower cells, VASP's r²SCAN+rVV10 gave the changes in a copy's mean energy with coverage within 0.011 eV of this program's on average (2.4% of their mean size), and 0.05 eV at worst."], "search": "At each count the learned potential PET-MAD began 64 to 80 relaxations, of ordered and random arrangements and of changes to the lowest. Another learned potential also ranked the lowest, with short anneals. DFT relaxed up to 4 of each count, and a lower one may exist.", "reaction": "Al(solid) → Al*", "how_to_read": "A further copy's energy is the mean for those added since the row before. Structures have z from the clean slab's highest atom. Only the last listed copy vibrates, with everything else still, and it needn't be a typical one.", "clean_face_in_rev-vdW-DF2": {"sides_Å": [[10.57, 0.0], [-2.11, 10.35]], "repeats_of_its_smallest_cell": 6, "work_function_eV": 5.53, "highest_atoms_Å": "Ir 5.99 0.87 -2.24; Ir 5.99 9.50 -2.24; Ir 3.88 2.59 -2.25; Ir 8.11 7.77 -2.24; Ir -0.35 6.05 -2.25; Ir 1.77 4.32 -2.24; Ir 0.00 8.63 -1.35; Ir 2.11 6.90 -1.35; Ir 0.00 0.00 -1.35; Ir 4.23 5.18 -1.35; Ir 6.34 3.45 -1.35; Ir 8.45 1.72 -1.35; Ir 2.45 9.48 -0.72; Ir 4.57 7.75 -0.72; Ir 2.45 0.85 -0.72; Ir 6.68 6.03 -0.72; Ir 8.79 4.30 -0.72; Ir 0.34 2.57 -0.72; Ir 4.87 1.65 0.00; Ir 6.98 -0.08 0.00; Ir 2.76 3.38 0.00; Ir 6.98 8.55 0.00; Ir -1.47 6.83 0.00; Ir 0.64 5.10 0.00"}, "layers": [{"copies": 1, "per_nm²": 0.9, "each_further_copy_eV": {"rev-vdW-DF2": -2.32, "r²SCAN+rVV10": -2.49, "optB88-vdW": -2.31, "RPBE": -2.02, "range": "0.47 eV, 21% of their mean size (0.18 eV without RPBE)", "signs": "agree"}, "in_rev-vdW-DF2": {"copies_by_their_bonds": {"Al to 5 Ir": 1}, "bonds_to_the_slab_Å": {"Al–Ir": "2.52 to 2.73"}, "mean_bader_charge_e": 1.54, "work_function_eV": 5.33, "largest_move_of_a_slab_atom_Å": 0.1, "the_last_copy's_wavenumbers_cm-1": "216 217 289", "structure_Å": "Al 9.38 9.33 0.68"}}, {"copies": 4, "per_nm²": 3.7, "each_further_copy_eV": {"rev-vdW-DF2": -2.2, "r²SCAN+rVV10": -2.37, "optB88-vdW": -2.19, "RPBE": -1.94, "range": "0.43 eV, 20% of their mean size (0.18 eV without RPBE)", "signs": "agree"}, "mean_of_all_copies_eV": {"rev-vdW-DF2": -2.23, "r²SCAN+rVV10": -2.4, "optB88-vdW": -2.22, "RPBE": -1.96}, "in_rev-vdW-DF2": {"copies_by_their_bonds": {"Al to 5 Ir": 4}, "bonds_to_the_slab_Å": {"Al–Ir": "2.49 to 2.73"}, "to_the_nearest_other_copy_Å": "2.87 to 5.31", "contacts_of_bonding_length_between_copies": {"Al–Al": 2}, "mean_bader_charge_e": 1.53, "work_function_eV": 4.9, "largest_move_of_a_slab_atom_Å": 0.17, "the_last_copy's_wavenumbers_cm-1": "216 234 287", "structure_Å": "Al 3.04 5.89 0.68; Al -1.04 9.28 0.70; Al 9.44 0.78 0.70; Al 7.19 2.56 0.70"}}, {"copies": 6, "per_nm²": 5.5, "each_further_copy_eV": {"rev-vdW-DF2": -1.78, "r²SCAN+rVV10": -1.96, "optB88-vdW": -1.74, "RPBE": -1.61, "range": "0.35 eV, 20% of their mean size (0.22 eV without RPBE)", "signs": "agree"}, "mean_of_all_copies_eV": {"rev-vdW-DF2": -2.08, "r²SCAN+rVV10": -2.26, "optB88-vdW": -2.06, "RPBE": -1.84}, "in_rev-vdW-DF2": {"copies_by_their_bonds": {"Al to 5 Ir": 6}, "bonds_to_the_slab_Å": {"Al–Ir": "2.58 to 2.65"}, "to_the_nearest_other_copy_Å": "2.73", "contacts_of_bonding_length_between_copies": {"Al–Al": 6}, "mean_bader_charge_e": 1.5, "work_function_eV": 4.83, "largest_move_of_a_slab_atom_Å": 0.16, "the_last_copy's_wavenumbers_cm-1": "221 257 286", "structure_Å": "Al 7.32 2.49 0.71; Al 0.98 7.67 0.71; Al -1.13 9.40 0.71; Al 5.21 4.22 0.71; Al 9.43 0.77 0.71; Al 3.09 5.94 0.71"}}, {"copies": 8, "per_nm²": 7.3, "each_further_copy_eV": {"rev-vdW-DF2": -1.42, "r²SCAN+rVV10": -1.54, "optB88-vdW": -1.44, "RPBE": -1.22, "range": "0.32 eV, 23% of their mean size (0.12 eV without RPBE)", "signs": "agree"}, "mean_of_all_copies_eV": {"rev-vdW-DF2": -1.92, "r²SCAN+rVV10": -2.08, "optB88-vdW": -1.9, "RPBE": -1.69}, "in_rev-vdW-DF2": {"copies_by_their_bonds": {"Al to 5 Ir": 6, "Al to 3 Ir": 2}, "bonds_to_the_slab_Å": {"Al–Ir": "2.51 to 2.73"}, "to_the_nearest_other_copy_Å": "2.70 to 2.87", "contacts_of_bonding_length_between_copies": {"Al–Al": 10}, "mean_bader_charge_e": 1.4, "work_function_eV": 4.55, "largest_move_of_a_slab_atom_Å": 0.19, "the_last_copy_is_bonded": "Al to 5 Ir", "the_last_copy's_wavenumbers_cm-1": "229 252 298", "structure_Å": "Al 7.34 2.52 0.71; Al 0.98 7.65 0.77; Al 5.23 4.24 0.71; Al -1.15 9.39 0.77; Al 3.56 8.68 1.49; Al 1.45 1.77 1.49; Al 3.07 5.95 0.77; Al -3.24 11.10 0.77"}}, {"copies": 10, "per_nm²": 9.1, "each_further_copy_eV": {"rev-vdW-DF2": -1.19, "r²SCAN+rVV10": -1.27, "optB88-vdW": -1.18, "RPBE": -1.02, "range": "0.25 eV, 21% of their mean size (0.09 eV without RPBE)", "signs": "agree"}, "mean_of_all_copies_eV": {"rev-vdW-DF2": -1.77, "r²SCAN+rVV10": -1.92, "optB88-vdW": -1.76, "RPBE": -1.55}, "in_rev-vdW-DF2": {"copies_by_their_bonds": {"Al to 5 Ir": 6, "Al to 3 Ir": 4}, "bonds_to_the_slab_Å": {"Al–Ir": "2.52 to 2.74"}, "to_the_nearest_other_copy_Å": "2.72 to 2.86", "contacts_of_bonding_length_between_copies": {"Al–Al": 16}, "mean_bader_charge_e": 1.31, "work_function_eV": 4.52, "largest_move_of_a_slab_atom_Å": 0.19, "the_last_copy_is_bonded": "Al to 3 Ir", "the_last_copy's_wavenumbers_cm-1": "159 199 280", "structure_Å": "Al 7.33 2.49 0.78; Al 0.99 7.67 0.78; Al 5.20 4.23 0.78; Al -1.14 9.41 0.78; Al 3.52 8.78 1.54; Al -0.71 3.60 1.54; Al 3.07 5.92 0.78; Al 9.41 0.75 0.78; Al 1.55 1.75 1.54; Al 5.78 6.93 1.54"}}, {"copies": 12, "per_nm²": 11.0, "each_further_copy_eV": {"rev-vdW-DF2": -1.46, "r²SCAN+rVV10": -1.53, "optB88-vdW": -1.5, "RPBE": -1.29, "range": "0.24 eV, 17% of their mean size (0.07 eV without RPBE)", "signs": "agree"}, "mean_of_all_copies_eV": {"rev-vdW-DF2": -1.72, "r²SCAN+rVV10": -1.85, "optB88-vdW": -1.72, "RPBE": -1.51}, "in_rev-vdW-DF2": {"copies_by_their_bonds": {"Al to 3 Ir": 6, "Al to 5 Ir": 6}, "bonds_to_the_slab_Å": {"Al–Ir": "2.52 to 2.65"}, "to_the_nearest_other_copy_Å": "2.73", "contacts_of_bonding_length_between_copies": {"Al–Al": 18}, "mean_bader_charge_e": 1.29, "work_function_eV": 4.46, "largest_move_of_a_slab_atom_Å": 0.26, "the_last_copy_is_bonded": "Al to 5 Ir", "the_last_copy's_wavenumbers_cm-1": "238 246 291", "structure_Å": "Al 0.80 3.13 1.76; Al 7.14 6.59 1.76; Al 2.91 10.04 1.76; Al 9.25 4.86 1.76; Al 2.91 1.41 1.76; Al 7.37 2.55 0.76; Al -1.09 9.46 0.76; Al 9.48 0.83 0.76; Al 5.26 4.28 0.76; Al 1.03 7.73 0.76; Al 5.03 8.31 1.76; Al 3.14 6.00 0.76"}}, {"copies": 13, "per_nm²": 11.9, "each_further_copy_eV": {"rev-vdW-DF2": 0.39, "r²SCAN+rVV10": 0.28, "optB88-vdW": 0.35, "RPBE": 0.56, "range": "0.28 eV, 71% of their mean size (0.11 eV without RPBE)", "signs": "agree"}, "mean_of_all_copies_eV": {"rev-vdW-DF2": -1.56, "r²SCAN+rVV10": -1.69, "optB88-vdW": -1.56, "RPBE": -1.35}, "in_rev-vdW-DF2": {"copies_by_their_bonds": {"Al to 5 Ir": 6, "Al to 3 Ir": 6, "Al to 2 Ir": 1}, "bonds_to_the_slab_Å": {"Al–Ir": "2.43 to 3.01"}, "to_the_nearest_other_copy_Å": "2.54 to 2.74", "contacts_of_bonding_length_between_copies": {"Al–Al": 20}, "work_function_eV": 4.35, "largest_move_of_a_slab_atom_Å": 0.36, "the_last_copy_is_bonded": "Al to 2 Ir", "the_last_copy's_wavenumbers_cm-1": "178 256 352", "structure_Å": "Al 3.01 5.83 0.76; Al 7.35 2.58 0.75; Al 2.88 1.36 1.76; Al 7.73 7.07 2.08; Al 9.23 4.85 1.76; Al 2.90 10.01 1.76; Al 0.76 3.09 1.76; Al 5.38 8.99 2.08; Al 1.06 7.72 0.75; Al 9.50 0.89 0.75; Al -1.03 9.49 0.75; Al 5.11 4.11 0.76; Al 5.30 6.49 1.66"}}, {"copies": 14, "per_nm²": 12.8, "each_further_copy_eV": {"rev-vdW-DF2": 0.13, "r²SCAN+rVV10": 0.06, "optB88-vdW": 0.12, "RPBE": 0.19, "range": "0.13 eV, 104% of their mean size (0.07 eV without RPBE)", "signs": "agree"}, "mean_of_all_copies_eV": {"rev-vdW-DF2": -1.44, "r²SCAN+rVV10": -1.56, "optB88-vdW": -1.44, "RPBE": -1.24}, "in_rev-vdW-DF2": {"copies_by_their_bonds": {"Al to 5 Ir": 6, "Al to 3 Ir": 5, "Al to 2 Ir": 3}, "bonds_to_the_slab_Å": {"Al–Ir": "2.44 to 3.02"}, "to_the_nearest_other_copy_Å": "2.59 to 2.77", "contacts_of_bonding_length_between_copies": {"Al–Al": 25}, "mean_bader_charge_e": 1.18, "work_function_eV": 4.34, "largest_move_of_a_slab_atom_Å": 0.38, "the_last_copy_is_bonded": "Al to 5 Ir", "the_last_copy's_wavenumbers_cm-1": "237 274 288", "structure_Å": "Al 5.42 9.12 2.21; Al 2.86 1.35 1.76; Al 7.86 7.47 2.33; Al 7.50 4.91 1.60; Al -0.60 5.41 2.21; Al 2.87 9.97 1.75; Al 5.43 6.60 1.60; Al 5.08 4.06 0.81; Al 1.10 7.75 0.74; Al 3.08 5.86 0.76; Al 0.74 3.08 1.75; Al -1.03 9.52 0.74; Al 7.24 2.47 0.76; Al 9.49 0.90 0.74"}}, {"copies": 16, "per_nm²": 14.6, "each_further_copy_eV": {"rev-vdW-DF2": -0.03, "r²SCAN+rVV10": -0.1, "optB88-vdW": 0.01, "RPBE": -0.02, "range": "0.11 eV, of values near zero (0.11 eV without RPBE)", "signs": "too near zero to tell"}, "mean_of_all_copies_eV": {"rev-vdW-DF2": -1.26, "r²SCAN+rVV10": -1.38, "optB88-vdW": -1.26, "RPBE": -1.09}, "in_rev-vdW-DF2": {"copies_by_their_bonds": {"Al to 3 Ir": 6, "Al to 5 Ir": 6, "Al to 2 Ir": 4}, "bonds_to_the_slab_Å": {"Al–Ir": "2.52 to 2.75"}, "to_the_nearest_other_copy_Å": "2.62 to 2.75", "contacts_of_bonding_length_between_copies": {"Al–Al": 38}, "mean_bader_charge_e": 1.11, "work_function_eV": 4.51, "largest_move_of_a_slab_atom_Å": 0.33, "the_last_copy_is_bonded": "Al to 3 Ir", "the_last_copy's_wavenumbers_cm-1": "203 234 267", "structure_Å": "Al 8.01 7.74 2.47; Al 3.78 2.56 2.47; Al 5.56 6.81 1.61; Al 1.33 1.63 1.61; Al 7.32 2.49 0.78; Al 0.98 7.67 0.78; Al -1.13 9.43 0.70; Al 5.21 4.25 0.70; Al 7.77 5.22 1.63; Al 3.55 0.04 1.63; Al 5.98 9.39 2.47; Al 1.75 4.21 2.47; Al 3.13 5.96 0.70; Al 9.47 0.78 0.70; Al -0.67 3.48 1.63; Al 3.56 8.66 1.63"}}, {"copies": 18, "per_nm²": 16.4, "each_further_copy_eV": {"rev-vdW-DF2": 0.04, "r²SCAN+rVV10": 0.02, "optB88-vdW": 0.02, "RPBE": 0.04, "range": "0.02 eV, of values near zero (0.02 eV without RPBE)", "signs": "too near zero to tell"}, "mean_of_all_copies_eV": {"rev-vdW-DF2": -1.12, "r²SCAN+rVV10": -1.22, "optB88-vdW": -1.11, "RPBE": -0.96}, "in_rev-vdW-DF2": {"copies_by_their_bonds": {"Al to 2 Ir": 6, "Al to 5 Ir": 6, "Al to 3 Ir": 6}, "bonds_to_the_slab_Å": {"Al–Ir": "2.55 to 2.68"}, "to_the_nearest_other_copy_Å": "2.73", "contacts_of_bonding_length_between_copies": {"Al–Al": 48}, "mean_bader_charge_e": 1.03, "work_function_eV": 4.73, "largest_move_of_a_slab_atom_Å": 0.33, "the_last_copy_is_bonded": "Al to 3 Ir", "the_last_copy's_wavenumbers_cm-1": "206 238 244", "structure_Å": "Al 5.95 0.81 2.61; Al -1.11 9.42 0.69; Al 5.60 6.86 1.64; Al 3.49 8.59 1.65; Al 1.72 4.27 2.61; Al 7.71 5.13 1.65; Al 1.37 10.31 1.64; Al 5.23 4.25 0.69; Al -0.39 5.99 2.61; Al 3.84 2.54 2.61; Al 3.12 5.97 0.69; Al 1.00 7.70 0.69; Al 7.34 2.52 0.69; Al 5.95 9.44 2.61; Al 9.46 0.80 0.69; Al 1.37 1.68 1.65; Al 8.06 7.72 2.61; Al 9.83 3.41 1.64"}}], "denser_layers": "With 19 copies PET-MAD's relaxations left no such layer: a copy rose out of contact with the slab (32 starts). DFT didn't try that count. So the last row is where the search ended, and a real layer may saturate before or after it.", "unevenness": "In rev-vdW-DF2 these counts lie above patches of a thinner and a denser layer: 10 (0.27 eV a cell), 13 (0.30 eV a cell), 14 (0.34 eV a cell). Either the copies gather into islands, or the cell or the search missed a lower arrangement.", "whether_the_methods_agree_on_further_copies": {"margin_eV": 0.05, "on_each_member's_sign": {"agree": 8, "disagree": 0, "too_close_to_tell": 2}, "on_each_pair's_order": {"agree": 42, "disagree": 0, "too_close_to_tell": 3}}, "run_times": ["a search for a fragment's layers with the learned potential PET-MAD (96 atoms): 2,737 s on 16 vCPUs (AMD EPYC).", "anneals by molecular dynamics, and relaxations with a learned potential, and not DFT, 10 runs (73 to 90 atoms): 56 to 114 s each on one shared H100.", "relaxations with a learned potential, and not DFT, 10 runs (73 to 90 atoms): 1 to 2 s each on one shared H100.", "rev-vdW-DF2 relaxation of a slab in our DFT code, 32 runs (72 to 90 atoms): 37 to 180 s each on 16 vCPUs (AMD EPYC).", "rev-vdW-DF2 single point on a slab in our DFT code, with a search for lower electronic states, 12 runs (72 to 90 atoms): 23 to 588 s each on 16 vCPUs (AMD EPYC).", "r²SCAN+rVV10 single point on a slab in our DFT code, with a search for lower electronic states, 11 runs (72 to 90 atoms): 120 to 361 s each on 16 vCPUs (AMD EPYC, Intel Xeon).", "optB88-vdW single point on a slab in our DFT code, with a search for lower electronic states, 11 runs (72 to 90 atoms): 48 to 100 s each on 16 vCPUs (AMD EPYC, Intel Xeon).", "RPBE single point on a slab in our DFT code, with a search for lower electronic states, 11 runs (72 to 90 atoms): 37 to 89 s each on 16 vCPUs (AMD EPYC).", "rev-vdW-DF2 force constants of an adsorbate by finite differences in our DFT code, 10 runs (73 to 90 atoms): 107 to 180 s each on 16 vCPUs (AMD EPYC, Intel Xeon)."]}